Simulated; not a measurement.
{"formula": "YSnF7", "space_group": "P2_1/c", "property": "Seebeck coefficient against doping and temperature", "of": {"carriers": "holes"}, "method": {"name": "Boltzmann equation at a constant relaxation time, on HSE06's bands with spin–orbit coupling, as our own script fitted them to its levels and r²SCAN's", "program": "The DFT code and BoltzTraP2 26.3.1", "known_error": "In our only tests with gaps over 1 eV in r²SCAN, on three oxides and TiCoSb, whose gaps reach 2.2 eV, it fell short of all 14 measured coefficients, typically by a third. Our checks add no k-points between the lines that a note describes, so a value can occasionally be off by several times what they show, above all where many bands cross near an edge, as in a supercell."}, "notes": ["Each mass is that of one parabolic band with as many holes and the same conductivity or Seebeck coefficient.", "While one sign of carrier conducts, the coefficient depends on how the relaxation time changes with energy, and not on its length. The second set of values has scattering in proportion to the density of states, which in doped crystals missed measurements by more, nearly always falling short, and sometimes had the wrong sign.", "Doping only moves the Fermi level in the static crystal's bands, which is crude at 10²¹ per cm³. Phonon drag and polarons are left out, and whether the crystal can be so doped or so heated isn't calculated.", "The remaining notes are on the crystal's structure and ground state.", "The gap of a halide in r²SCAN is typically 25 to 35% too narrow, by our tests."], "caution": "Some of these results are doubtful; see the notes after them.", "structure": {"cell": {"a": 8.868, "b": 5.563, "c": 11.966, "beta": 117.62}, "sites": [["Y", "4e", 0.1866, 0.2416, 0.2654], ["Sn", "4e", 0.2719, 0.7433, 0.0431], ["F", "4e", 0.0226, 0.7415, 0.9462], ["F", "4e", 0.0327, 0.5864, 0.7332], ["F", "4e", 0.2558, 0.5448, 0.1741], ["F", "4e", 0.2723, 0.0252, 0.1426], ["F", "4e", 0.2782, 0.055, 0.4553], ["F", "4e", 0.2908, 0.5492, 0.4171], ["F", "4e", 0.479, 0.2268, 0.3605]], "relaxed_in": "r²SCAN", "starting_structure": "a calculated one from the Materials Project"}, "values": {"net_doping_per_cm3": [1e+18, 1e+19, 1e+20, 1e+21], "seebeck_coefficient_microvolt_per_K": {"300 K": [768, 570, 371, 169], "600 K": [821, 623, 424, 226], "900 K": [870, 672, 473, 277]}, "seebeck_coefficient_with_scattering_by_density_of_states_microvolt_per_K": {"300 K": [763, 564, 365, 162], "600 K": [840, 642, 443, 249], "900 K": [910, 712, 514, 320]}, "seebeck_coefficient_by_axis_microvolt_per_K": {"best conducting": {"300 K": [762, 563, 364, 159], "600 K": [811, 613, 414, 215], "900 K": [862, 663, 465, 269]}, "second": {"300 K": [855, 657, 460, 277], "600 K": [879, 681, 482, 280], "900 K": [887, 689, 490, 289]}, "third": {"300 K": [null, null, null, null], "600 K": [null, null, null, null], "900 K": [1051, 852, 655, 462]}}, "conductivity_over_relaxation_time_1e18_per_ohm_m_s": {"300 K": [0.0011, 0.011, 0.1, 0.92], "600 K": [0.00054, 0.0054, 0.054, 0.49], "900 K": [0.0004, 0.004, 0.04, 0.37]}, "conductivity_over_relaxation_time_by_axis_1e18_per_ohm_m_s": {"best conducting": {"300 K": [0.0029, 0.029, 0.29, 2.5], "600 K": [0.0014, 0.014, 0.14, 1.2], "900 K": [0.00098, 0.0098, 0.097, 0.92]}, "second": {"300 K": [0.00021, 0.0021, 0.021, 0.21], "600 K": [0.00021, 0.0021, 0.021, 0.21], "900 K": [0.00019, 0.0019, 0.018, 0.18]}, "third": {"300 K": [null, null, null, null], "600 K": [null, null, null, null], "900 K": [2.7e-05, 0.00027, 0.0027, 0.027]}}, "fermi_level_below_the_valence_band_top_eV": {"300 K": [-0.2, -0.14, -0.08, -0.01], "600 K": [-0.43, -0.31, -0.19, -0.07], "900 K": [-0.68, -0.5, -0.32, -0.14]}, "conductivity_mass_in_electron_masses": {"300 K": [27, 27, 27, 31], "600 K": [52, 52, 52, 57], "900 K": [71, 71, 71, 75]}, "seebeck_mass_in_electron_masses": {"300 K": [8.4, 8.4, 8.3, 7.3], "600 K": [6.3, 6.3, 6.3, 6.0], "900 K": [6.2, 6.2, 6.1, 6.1]}, "highest_power_factor_over_relaxation_time_1e10_W_per_m_K2_s": {"300 K": 2.7, "600 K": 2.5, "900 K": 2.9}, "doping_at_that_power_factor_per_cm3": {"300 K": 7e+20, "600 K": 1e+21, "900 K": 1e+21}, "seebeck_coefficient_at_that_power_factor_microvolt_per_K": {"300 K": 196, "600 K": 226, "900 K": 277}, "gap_of_these_bands_eV": 7.67}, "ground_state": {"method": "r²SCAN", "program": "dft", "energy_above_hull_meV_per_atom": 0, "magnetic_order": "none"}, "notes_on_the_results": {"notes": ["The holes are so heavy that they may hop rather than move in bands, which the calculation assumes.", "The bands are r²SCAN's, corrected by a fit to HSE06's own levels at 34 k-points. Near the edges the fit misses a point that is left out of it by about 1 meV, on average.", "The bands have a gap of 7.67 eV, against a gap of 6.23 eV in r²SCAN with spin–orbit coupling.", "Within 0.3 eV of their top, the valence bands have maxima at Γ (one valley), at the zone-boundary point k = (0, 0, 0.5) (one valley, 0.01 eV lower), at Γ (one valley, 0.07 eV lower), at the zone-boundary point k = (0, 0.5, 0.5) (one valley, 0.10 eV lower) and further off at other points. Here k is in the reciprocal axes of the conventional cell. Valleys with a barrier of under 15 meV between them count as one. Where two bands cross, the interpolation can make the crossing look like a valley.", "The sums count the calculated bands' states within 1.2 eV of the band edges, with BoltzTraP2's limit on the Fermi function's argument (fd._FD_XMAX) set to 60. For the second set, our script finds the mean squared velocity at each energy in bins of 0.005 meV, on up to eight randomly shifted k-meshes.", "BoltzTraP2 interpolated the bands from 383 k-points that symmetry leaves distinct, and misses further points near the edges by about 1 meV. The crystal's lattice planes lie up to 10.6 Å apart, so each k-point near a band edge was put on a line of 16 across the zone, at right angles to those planes. As a check, the sums were repeated with lines of half as many, and with a Fourier series that is smoother from one line to the next, each time with other random shifts. That changes the given tables of Seebeck coefficients and conductivities by 5% or less, with a coefficient's size taken as at least 86 μV/K and at most 500. Any that it changes by over 5%, or doesn't give, is null, as is an axis's coefficient wherever its conductivity is. So is any mass or power factor that rests on one, or itself changes by over 10%, or whose best doping isn't settled. The values along an axis are null wherever it conducts under 2% as well as the best, since the fit's errors of a few meV can exceed the bands' own dispersion along it.", "The values without an axis are for grains of all orientations side by side. In so low a symmetry the axes are the conductivity's principal ones, which are found anew at each doping and temperature. It can conduct under 5% as well along the third as it does at best, so the coefficient there is of little use.", "The highest power factor is sought among the dopings of 10¹⁷ to 10²¹ per cm³ that give the coefficient the carriers' own sign, and leave the Fermi level within 0.5 eV of the gap. At 600 and 900 K it is still rising at one of those limits."]}, "run_times": {"this_property": ["r²SCAN+SOC single point with band energies, 4 runs (36 atoms, 24 k-points): from 33 s (bands at 4 k-points) to 73 s (bands at 36 k-points) on 16 vCPUs (AMD EPYC), summing to 3.6 min.", "Gaussian-process model of a hybrid's correction to the bands, 3 runs: 2 s each on 4 vCPUs (AMD EPYC), summing to 6 s.", "HSE06+SOC single point with band energies, 5 runs (36 atoms, 9 k-points, bands at 6 k-points, light settings): 1.7 to 2.0 min each on 32 vCPUs (AMD EPYC), summing to 9.2 min.", "r²SCAN+SOC single point with band energies, 6 runs (36 atoms, 24 k-points, bands at 53 k-points): 61 s to 4.5 min each on 16 vCPUs (Intel Xeon), summing to 17 min.", "BoltzTraP2, band interpolation and Boltzmann transport, 3 runs (36 atoms, 38 bands): from 39 s (195 irreducible k-points) to 50 s (383 irreducible k-points) on 4 vCPUs (AMD EPYC), summing to 2.3 min.", "BoltzTraP2, band interpolation and search for valleys (36 atoms, 38 bands, 71 irreducible k-points): 3 s on 4 vCPUs (AMD EPYC).", "Together these used 10 vCPU-hours."]}}